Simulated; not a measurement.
{"material": "amorphous Si₀.₈B₀.₂O₁.₉ on GaN", "family": "amorphous insulators on GaN and silicon carbide", "design": {"channel": "GaN", "host": "Si", "guest": "B", "share": 0.2, "nitrogen": 0}, "what": "one periodic stack of amorphous Si₀.₈B₀.₂O₁.₉ and GaN(0001), with two interfaces", "formula": "Ga120B8H18N120O85Si32", "method": "Quenched from the melt with the learned potential PET-MAD, and partly relaxed in r²SCAN with the channel's inner planes held. The barriers use this stack's line-up, HSE06 edges for the channel, and dielectric-dependent PBE0 edges for the vibrating glass. The channel is two mirrored halves, whose backs are capped with hydrogen and face each other across a gap.", "check_against_measurements": {"summary": "Barriers for holes were compared with 18 photoemission values from three groups, mostly of simple oxides on GaN. A change of insulator within one group's values was 0.63 eV off, against 1.03 eV for predicting no change, but among the metal oxides alone it was hardly better than predicting no change. Barriers for electrons failed the same check (1.6 eV off, no better than no change), and oxynitrides, the interface's own dipole and the other properties are unchecked.", "properties": {"barrier for holes": {"bar": "missed, with an error in a change of 0.63 eV, where 0.5 was allowed and predicting no change gives 1.03", "least_change_taken_as_resolved": "0.65 eV"}}, "failed": {"barrier for electrons": "an error in a change of 1.63 eV, against a bar of 0.50 and 1.60 for predicting no change"}}, "known_limit": "Against 12 measured cases on GaN and SiC, ten of this method's conduction edges were within about 0.8 eV, as often high as low. MgO's was about 3 eV too low, and that of an oxide of Al and Ti 1.5 eV too high. So a change in the barrier for electrons between insulators was no better than predicting none.", "caveats": ["By our own rule, a cell is partly crystallised if its cations' strongest Bragg peak is over half a perfect crystal's. Glassy ones have 0.15 to 0.4 of it, and some lie between.", "The hybrid's gaps of these glasses can miss those of real films by about 2 eV either way. Silica's is 9.9 eV against a measured 8.9 (Afanas'ev and Stesmans, 2000), and MgO's barriers on GaN are 2.3 eV for holes and 0.1 for electrons, against a measured 1.2 and 2.8 (Supardan and colleagues, 2019)."], "against_photoemission": "This very pair wasn't compared. In the check's SiO₂ on GaN, the barrier for holes is within 0.1 eV of the median of 2 series of measurements (whose values span 1.2 eV). This design may miss by another amount.", "quench_ps": 13.8, "partly_crystallised": false, "strongest_bragg_peak_of_the_cations": 0.184, "barriers_ev": {"electrons": 4.346, "holes": 2.62}, "r2scan_gap_at_one_k_point_ev": 2.228, "largest_force_left_ev_angstrom": 0.067, "structure_from_learned_potential": {"lattice_angstrom": [[9.567, 5.524, 0.0], [-9.567, 5.524, 0.0], [0.0, 0.0, 46.548]], "sites_fractional": [["Ga", 0.0048, 0.5078, 0.6056], ["Ga", 0.1777, 0.8327, 0.6012], ["Ga", 0.9959, 0.9963, 0.6014], ["Ga", 0.1715, 0.3266, 0.6017], ["Ga", 0.3274, 0.6771, 0.6015], ["Ga", 0.3268, 0.1807, 0.6018], ["Ga", 0.5028, 0.5148, 0.604], ["Ga", 0.6704, 0.8446, 0.6039], ["Ga", 0.5022, 0.003, 0.5983], ["Ga", 0.6621, 0.3379, 0.6047], ["Ga", 0.8407, 0.6768, 0.6041], ["Ga", 0.8356, 0.1678, 0.6029], ["N", 0.1611, 0.6634, 0.5858], ["N", 0.3375, 0.0132, 0.5907], ["N", 0.1574, 0.1609, 0.5857], ["N", 0.3293, 0.505, 0.5903], ["N", 0.498, 0.8347, 0.5884], ["N", 0.4982, 0.3439, 0.5896], ["N", 0.6728, 0.6776, 0.5898], ["N", 0.8344, 0.0035, 0.5873], ["N", 0.6676, 0.1727, 0.5897], ["N", 0.8332, 0.5022, 0.5916], ["N", 0.0112, 0.836, 0.5884], ["N", 0.0053, 0.3384, 0.5916], ["Ga", 0.1653, 0.6653, 0.5455], ["Ga", 0.3326, 0.0017, 0.5468], ["Ga", 0.1647, 0.1655, 0.5452], ["Ga", 0.3329, 0.5004, 0.5474], ["Ga", 0.5004, 0.8324, 0.5463], ["Ga", 0.5005, 0.3354, 0.5474], ["Ga", 0.6681, 0.6686, 0.5478], ["Ga", 0.8335, 0.0002, 0.5466], ["Ga", 0.6682, 0.1688, 0.547], ["Ga", 0.8341, 0.5009, 0.5485], ["Ga", 0.0011, 0.8334, 0.5469], ["Ga", 0.0011, 0.3347, 0.5481], ["N", 0.0, 0.5, 0.5332], ["N", 0.1667, 0.8333, 0.5332], ["N", 0.0, 0.0, 0.5332], ["N", 0.1667, 0.3333, 0.5332], ["N", 0.3333, 0.6667, 0.5332], ["N", 0.3333, 0.1667, 0.5332], ["N", 0.5, 0.5, 0.5332], ["N", 0.6667, 0.8333, 0.5332], ["N", 0.5, 0.0, 0.5332], ["N", 0.6667, 0.3333, 0.5332], ["N", 0.8333, 0.6667, 0.5332], ["N", 0.8333, 0.1667, 0.5332], ["Ga", 0.0, 0.5, 0.4912], ["Ga", 0.1667, 0.8333, 0.4912], ["Ga", 0.0, 0.0, 0.4912], ["Ga", 0.1667, 0.3333, 0.4912], ["Ga", 0.3333, 0.6667, 0.4912], ["Ga", 0.3333, 0.1667, 0.4912], ["Ga", 0.5, 0.5, 0.4912], ["Ga", 0.6667, 0.8333, 0.4912], ["Ga", 0.5, 0.0, 0.4912], ["Ga", 0.6667, 0.3333, 0.4912], ["Ga", 0.8333, 0.6667, 0.4912], ["Ga", 0.8333, 0.1667, 0.4912], ["N", 0.1667, 0.6667, 0.4774], ["N", 0.3333, 1.0, 0.4774], ["N", 0.1667, 0.1667, 0.4774], ["N", 0.3333, 0.5, 0.4774], ["N", 0.5, 0.8333, 0.4774], ["N", 0.5, 0.3333, 0.4774], ["N", 0.6667, 0.6667, 0.4774], ["N", 0.8333, 1.0, 0.4774], ["N", 0.6667, 0.1667, 0.4774], ["N", 0.8333, 0.5, 0.4774], ["N", 0.0, 0.8333, 0.4774], ["N", 1.0, 0.3333, 0.4774], ["Ga", 0.1667, 0.6667, 0.4354], ["Ga", 0.3333, 1.0, 0.4354], ["Ga", 0.1667, 0.1667, 0.4354], ["Ga", 0.3333, 0.5, 0.4354], ["Ga", 0.5, 0.8333, 0.4354], ["Ga", 0.5, 0.3333, 0.4354], ["Ga", 0.6667, 0.6667, 0.4354], ["Ga", 0.8333, 1.0, 0.4354], ["Ga", 0.6667, 0.1667, 0.4354], ["Ga", 0.8333, 0.5, 0.4354], ["Ga", 0.0, 0.8333, 0.4354], ["Ga", 1.0, 0.3333, 0.4354], ["N", 0.0, 0.5, 0.4216], ["N", 0.1667, 0.8333, 0.4216], ["N", 0.0, 0.0, 0.4216], ["N", 0.1667, 0.3333, 0.4216], ["N", 0.3333, 0.6667, 0.4216], ["N", 0.3333, 0.1667, 0.4216], ["N", 0.5, 0.5, 0.4216], ["N", 0.6667, 0.8333, 0.4216], ["N", 0.5, 0.0, 0.4216], ["N", 0.6667, 0.3333, 0.4216], ["N", 0.8333, 0.6667, 0.4216], ["N", 0.8333, 0.1667, 0.4216], ["Ga", 0.0, 0.5, 0.3796], ["Ga", 0.1667, 0.8333, 0.3796], ["Ga", 0.0, 0.0, 0.3796], ["Ga", 0.1667, 0.3333, 0.3796], ["Ga", 0.3333, 0.6667, 0.3796], ["Ga", 0.3333, 0.1667, 0.3796], ["Ga", 0.5, 0.5, 0.3796], ["Ga", 0.6667, 0.8333, 0.3796], ["Ga", 0.5, 0.0, 0.3796], ["Ga", 0.6667, 0.3333, 0.3796], ["Ga", 0.8333, 0.6667, 0.3796], ["Ga", 0.8333, 0.1667, 0.3796], ["N", 0.1667, 0.6667, 0.3658], ["N", 0.3333, 1.0, 0.3658], ["N", 0.1667, 0.1667, 0.3658], ["N", 0.3333, 0.5, 0.3658], ["N", 0.5, 0.8333, 0.3658], ["N", 0.5, 0.3333, 0.3658], ["N", 0.6667, 0.6667, 0.3658], ["N", 0.8333, 1.0, 0.3658], ["N", 0.6667, 0.1667, 0.3658], ["N", 0.8333, 0.5, 0.3658], ["N", 0.0, 0.8333, 0.3658], ["N", 1.0, 0.3333, 0.3658], ["H", 0.3333, 1.0, 0.3439], ["H", 0.1667, 0.1667, 0.3439], ["H", 0.3333, 0.5, 0.3439], ["H", 0.5, 0.8333, 0.3439], ["H", 0.6667, 0.6667, 0.3439], ["H", 0.6667, 0.1667, 0.3439], ["H", 0.8333, 0.5, 0.3439], ["H", 0.0, 0.8333, 0.3439], ["H", 1.0, 0.3333, 0.3439], ["Ga", 0.0013, 0.4922, 0.9973], ["Ga", 0.1708, 0.834, 0.0011], ["Ga", 0.0012, 0.9951, 0.0004], ["Ga", 0.1705, 0.3317, 0.0009], ["Ga", 0.3334, 0.6622, 0.0009], ["Ga", 0.3327, 0.1652, 0.9997], ["Ga", 0.4983, 0.4983, 0.0014], ["Ga", 0.6627, 0.832, 0.0006], ["Ga", 0.4942, 0.991, 0.9972], ["Ga", 0.6678, 0.335, 0.9999], ["Ga", 0.8369, 0.6632, 0.002], ["Ga", 0.8328, 0.1622, 0.0058], ["N", 0.1629, 0.6626, 0.0124], ["N", 0.3341, 0.9988, 0.0145], ["N", 0.1646, 0.1615, 0.0139], ["N", 0.333, 0.4976, 0.0166], ["N", 0.4961, 0.8313, 0.0147], ["N", 0.5003, 0.331, 0.0138], ["N", 0.6711, 0.668, 0.0131], ["N", 0.8353, 0.9971, 0.0144], ["N", 0.6635, 0.1622, 0.0116], ["N", 0.8379, 0.4969, 0.014], ["N", 0.0023, 0.8292, 0.0147], ["N", 0.0002, 0.3288, 0.0141], ["Ga", 0.166, 0.6659, 0.0551], ["Ga", 0.3336, 1.0, 0.0557], ["Ga", 0.1668, 0.1662, 0.0556], ["Ga", 0.3334, 0.5001, 0.0568], ["Ga", 0.4987, 0.8333, 0.0558], ["Ga", 0.4995, 0.3328, 0.0556], ["Ga", 0.667, 0.6669, 0.0557], ["Ga", 0.8339, 0.9986, 0.0565], ["Ga", 0.6642, 0.1655, 0.0554], ["Ga", 0.8347, 0.4995, 0.0557], ["Ga", 0.0009, 0.8329, 0.0563], ["Ga", 0.0017, 0.3346, 0.0562], ["N", 0.0, 0.5, 0.0695], ["N", 0.1667, 0.8333, 0.0695], ["N", 0.0, 0.0, 0.0695], ["N", 0.1667, 0.3333, 0.0695], ["N", 0.3333, 0.6667, 0.0695], ["N", 0.3333, 0.1667, 0.0695], ["N", 0.5, 0.5, 0.0695], ["N", 0.6667, 0.8333, 0.0695], ["N", 0.5, 0.0, 0.0695], ["N", 0.6667, 0.3333, 0.0695], ["N", 0.8333, 0.6667, 0.0695], ["N", 0.8333, 0.1667, 0.0695], ["Ga", 0.0, 0.5, 0.1116], ["Ga", 0.1667, 0.8333, 0.1116], ["Ga", 0.0, 0.0, 0.1116], ["Ga", 0.1667, 0.3333, 0.1116], ["Ga", 0.3333, 0.6667, 0.1116], ["Ga", 0.3333, 0.1667, 0.1116], ["Ga", 0.5, 0.5, 0.1116], ["Ga", 0.6667, 0.8333, 0.1116], ["Ga", 0.5, 0.0, 0.1116], ["Ga", 0.6667, 0.3333, 0.1116], ["Ga", 0.8333, 0.6667, 0.1116], ["Ga", 0.8333, 0.1667, 0.1116], ["N", 0.1667, 0.6667, 0.1253], ["N", 0.3333, 1.0, 0.1253], ["N", 0.1667, 0.1667, 0.1253], ["N", 0.3333, 0.5, 0.1253], ["N", 0.5, 0.8333, 0.1253], ["N", 0.5, 0.3333, 0.1253], ["N", 0.6667, 0.6667, 0.1253], ["N", 0.8333, 1.0, 0.1253], ["N", 0.6667, 0.1667, 0.1253], ["N", 0.8333, 0.5, 0.1253], ["N", 0.0, 0.8333, 0.1253], ["N", 1.0, 0.3333, 0.1253], ["Ga", 0.1667, 0.6667, 0.1674], ["Ga", 0.3333, 1.0, 0.1674], ["Ga", 0.1667, 0.1667, 0.1674], ["Ga", 0.3333, 0.5, 0.1674], ["Ga", 0.5, 0.8333, 0.1674], ["Ga", 0.5, 0.3333, 0.1674], ["Ga", 0.6667, 0.6667, 0.1674], ["Ga", 0.8333, 1.0, 0.1674], ["Ga", 0.6667, 0.1667, 0.1674], ["Ga", 0.8333, 0.5, 0.1674], ["Ga", 0.0, 0.8333, 0.1674], ["Ga", 1.0, 0.3333, 0.1674], ["N", 0.0, 0.5, 0.1811], ["N", 0.1667, 0.8333, 0.1811], ["N", 0.0, 0.0, 0.1811], ["N", 0.1667, 0.3333, 0.1811], ["N", 0.3333, 0.6667, 0.1811], ["N", 0.3333, 0.1667, 0.1811], ["N", 0.5, 0.5, 0.1811], ["N", 0.6667, 0.8333, 0.1811], ["N", 0.5, 0.0, 0.1811], ["N", 0.6667, 0.3333, 0.1811], ["N", 0.8333, 0.6667, 0.1811], ["N", 0.8333, 0.1667, 0.1811], ["Ga", 0.0, 0.5, 0.2232], ["Ga", 0.1667, 0.8333, 0.2232], ["Ga", 0.0, 0.0, 0.2232], ["Ga", 0.1667, 0.3333, 0.2232], ["Ga", 0.3333, 0.6667, 0.2232], ["Ga", 0.3333, 0.1667, 0.2232], ["Ga", 0.5, 0.5, 0.2232], ["Ga", 0.6667, 0.8333, 0.2232], ["Ga", 0.5, 0.0, 0.2232], ["Ga", 0.6667, 0.3333, 0.2232], ["Ga", 0.8333, 0.6667, 0.2232], ["Ga", 0.8333, 0.1667, 0.2232], ["N", 0.1667, 0.6667, 0.2369], ["N", 0.3333, 1.0, 0.2369], ["N", 0.1667, 0.1667, 0.2369], ["N", 0.3333, 0.5, 0.2369], ["N", 0.5, 0.8333, 0.2369], ["N", 0.5, 0.3333, 0.2369], ["N", 0.6667, 0.6667, 0.2369], ["N", 0.8333, 1.0, 0.2369], ["N", 0.6667, 0.1667, 0.2369], ["N", 0.8333, 0.5, 0.2369], ["N", 0.0, 0.8333, 0.2369], ["N", 1.0, 0.3333, 0.2369], ["H", 0.3333, 1.0, 0.2588], ["H", 0.1667, 0.1667, 0.2588], ["H", 0.3333, 0.5, 0.2588], ["H", 0.5, 0.8333, 0.2588], ["H", 0.6667, 0.6667, 0.2588], ["H", 0.6667, 0.1667, 0.2588], ["H", 0.8333, 0.5, 0.2588], ["H", 0.0, 0.8333, 0.2588], ["H", 1.0, 0.3333, 0.2588], ["Si", 0.3869, 0.645, 0.6992], ["O", 0.8379, 0.0494, 0.9294], ["Si", 0.9816, 0.4389, 0.9251], ["O", 0.8387, 0.0588, 0.8736], ["Si", 0.1874, 0.6946, 0.6587], ["O", 0.9686, 0.2837, 0.8302], ["O", 0.6451, 0.2696, 0.7518], ["B", 0.4495, 0.5175, 0.8234], ["O", 0.4413, 0.9824, 0.9595], ["O", 0.486, 0.4313, 0.8271], ["O", 0.2258, 0.0498, 0.6723], ["O", 0.5103, 0.1308, 0.8091], ["Si", 0.6863, 0.6544, 0.9041], ["Si", 0.3284, 0.0161, 0.9458], ["Si", 0.7949, 0.3999, 0.7602], ["Si", 0.2568, 0.5389, 0.8945], ["Si", 0.7358, 0.0599, 0.7116], ["O", 0.124, 0.2001, 0.8423], ["Si", 0.8945, 0.372, 0.8194], ["O", 0.9161, 0.2892, 0.9088], ["O", 0.8353, 0.1599, 0.6414], ["O", 0.1849, 0.7984, 0.8226], ["O", 0.6491, 0.8972, 0.9659], ["O", 0.5315, 0.6626, 0.6869], ["O", 0.7366, 0.777, 0.9281], ["O", 0.3365, 0.4995, 0.9182], ["O", 0.1578, 0.7878, 0.6812], ["O", 0.3425, 0.0399, 0.9111], ["O", 0.6031, 0.8421, 0.8543], ["O", 0.9899, 0.4391, 0.9596], ["O", 0.9704, 0.9366, 0.9629], ["O", 0.8787, 0.5009, 0.9179], ["Si", 0.5378, 0.8531, 0.7465], ["O", 0.1281, 0.283, 0.7956], ["Si", 0.5217, 0.7655, 0.8829], ["O", 0.6423, 0.5404, 0.6698], ["O", 0.1648, 0.2513, 0.6857], ["O", 0.9808, 0.0295, 0.7759], ["Si", 0.5864, 0.3748, 0.671], ["O", 0.2861, 0.6442, 0.6739], ["B", 0.9338, 0.8522, 0.6542], ["O", 0.5793, 0.8724, 0.91], ["O", 0.8394, 0.758, 0.7873], ["Si", 0.1284, 0.8784, 0.8421], ["O", 0.7759, 0.5322, 0.7694], ["O", 0.4839, 0.5177, 0.9635], ["O", 0.3065, 0.4931, 0.715], ["O", 0.4068, 0.6079, 0.8204], ["O", 0.0779, 0.1807, 0.899], ["O", 0.664, 0.9134, 0.639], ["Si", 0.9179, 0.1464, 0.9022], ["Si", 0.1252, 0.9097, 0.6916], ["O", 0.0116, 0.6875, 0.78], ["Si", 0.4456, 0.9901, 0.7897], ["O", 0.5203, 0.1709, 0.8666], ["O", 0.4966, 0.7321, 0.771], ["O", 0.2622, 0.2498, 0.6335], ["B", 0.7617, 0.0308, 0.6534], ["Si", 0.1923, 0.2607, 0.8738], ["O", 0.3248, 0.2412, 0.8815], ["O", 0.0545, 0.5658, 0.6431], ["O", 0.4236, 0.7726, 0.7212], ["O", 0.2457, 0.1576, 0.764], ["Si", 0.263, 0.2102, 0.6677], ["B", 0.074, 0.2573, 0.8228], ["O", 0.409, 0.1325, 0.7265], ["O", 0.421, 0.3075, 0.6775], ["O", 0.2582, 0.0094, 0.8566], ["Si", 0.0005, 0.8258, 0.9476], ["O", 0.6178, 0.3127, 0.6425], ["Si", 0.3907, 0.7094, 0.7971], ["O", 0.0061, 0.821, 0.9137], ["Si", 0.2769, 0.0472, 0.7475], ["B", 0.8754, 0.6609, 0.7789], ["O", 0.11, 0.261, 0.7404], ["Si", 0.3357, 0.4985, 0.9526], ["Si", 0.9175, 0.9143, 0.8014], ["O", 0.0386, 0.7685, 0.8668], ["O", 0.6786, 0.0837, 0.8365], ["Si", 0.1064, 0.6619, 0.8029], ["O", 0.2035, 0.3507, 0.963], ["O", 0.226, 0.6367, 0.7883], ["O", 0.9739, 0.9756, 0.64], ["O", 0.3199, 0.1412, 0.9611], ["O", 0.8504, 0.2061, 0.7259], ["O", 0.1526, 0.941, 0.7259], ["O", 0.0444, 0.394, 0.7032], ["Si", 0.7702, 0.5037, 0.9405], ["O", 0.2224, 0.4202, 0.8705], ["O", 0.6429, 0.3317, 0.6989], ["Si", 0.7403, 0.9869, 0.8459], ["O", 0.2844, 0.7987, 0.6317], ["O", 0.6942, 0.3776, 0.962], ["O", 0.533, 0.9826, 0.7623], ["O", 0.9023, 0.4406, 0.7332], ["O", 0.6939, 0.9291, 0.7335], ["O", 0.9662, 0.8612, 0.6834], ["Si", 0.1597, 0.3494, 0.711], ["Si", 0.3643, 0.1178, 0.8798], ["O", 0.8776, 0.6614, 0.96], ["O", 0.3201, 0.6311, 0.9629], ["O", 0.3041, 0.9663, 0.7738], ["O", 0.1252, 0.5415, 0.9085], ["O", 0.8742, 0.7246, 0.6416], ["O", 0.4327, 0.8621, 0.8097], ["O", 0.0366, 0.9243, 0.823], ["O", 0.6011, 0.0819, 0.7076], ["O", 0.4923, 0.5813, 0.6393], ["O", 0.8152, 0.9502, 0.8202], ["B", 0.9297, 0.3464, 0.7202], ["O", 0.5565, 0.6395, 0.8865], ["Si", 0.1156, 0.1824, 0.769], ["Si", 0.6986, 0.8993, 0.9338], ["Si", 0.6094, 0.1818, 0.8378], ["O", 0.7504, 0.3353, 0.8362], ["O", 0.008, 0.5346, 0.8243], ["O", 0.8132, 0.6973, 0.8816], ["Si", 0.5741, 0.2018, 0.7212], ["B", 0.9509, 0.7596, 0.8875], ["O", 0.6576, 0.5169, 0.9212], ["B", 0.5567, 0.5954, 0.665], ["O", 0.8592, 0.3488, 0.7856], ["O", 0.1639, 0.8639, 0.9578], ["O", 0.3545, 0.6923, 0.8804], ["O", 0.7785, 0.0186, 0.6822]]}, "structure_after_r2scan": {"lattice_angstrom": [[9.567, 5.524, 0.0], [-9.567, 5.524, 0.0], [0.0, 0.0, 46.548]], "sites_fractional": [["Ga", 0.005, 0.5067, 0.6053], ["Ga", 0.1779, 0.8312, 0.6011], ["Ga", 0.9963, 0.9955, 0.6015], ["Ga", 0.1718, 0.3265, 0.6018], ["Ga", 0.3281, 0.6764, 0.6016], ["Ga", 0.3267, 0.1791, 0.6018], ["Ga", 0.503, 0.5128, 0.604], ["Ga", 0.6697, 0.8431, 0.6038], ["Ga", 0.5025, 0.0019, 0.5994], ["Ga", 0.6621, 0.3366, 0.6046], ["Ga", 0.8398, 0.6757, 0.6039], ["Ga", 0.8357, 0.1667, 0.6032], ["N", 0.1619, 0.6627, 0.5857], ["N", 0.3376, 0.0116, 0.5907], ["N", 0.1575, 0.1607, 0.5857], ["N", 0.33, 0.5044, 0.5904], ["N", 0.4981, 0.8344, 0.5882], ["N", 0.4982, 0.3422, 0.5894], ["N", 0.6722, 0.6763, 0.5896], ["N", 0.8346, 0.0026, 0.5873], ["N", 0.6676, 0.1713, 0.5898], ["N", 0.8334, 0.5015, 0.5915], ["N", 0.0114, 0.835, 0.5885], ["N", 0.0052, 0.3374, 0.5915], ["Ga", 0.1654, 0.6653, 0.5455], ["Ga", 0.3331, 0.0018, 0.547], ["Ga", 0.1646, 0.1654, 0.5454], ["Ga", 0.3329, 0.5005, 0.5476], ["Ga", 0.5004, 0.8326, 0.5464], ["Ga", 0.5004, 0.3354, 0.5475], ["Ga", 0.668, 0.6685, 0.5478], ["Ga", 0.8335, 0.0002, 0.5467], ["Ga", 0.6679, 0.1684, 0.5472], ["Ga", 0.834, 0.5008, 0.5485], ["Ga", 0.0012, 0.8334, 0.5471], ["Ga", 0.0011, 0.3346, 0.5482], ["N", 0.0, 0.5, 0.5332], ["N", 0.1667, 0.8333, 0.5332], ["N", 0.0, 0.0, 0.5332], ["N", 0.1667, 0.3333, 0.5332], ["N", 0.3333, 0.6667, 0.5332], ["N", 0.3333, 0.1667, 0.5332], ["N", 0.5, 0.5, 0.5332], ["N", 0.6667, 0.8333, 0.5332], ["N", 0.5, 0.0, 0.5332], ["N", 0.6667, 0.3333, 0.5332], ["N", 0.8333, 0.6667, 0.5332], ["N", 0.8333, 0.1667, 0.5332], ["Ga", 0.0, 0.5, 0.4912], ["Ga", 0.1667, 0.8333, 0.4912], ["Ga", 0.0, 0.0, 0.4912], ["Ga", 0.1667, 0.3333, 0.4912], ["Ga", 0.3333, 0.6667, 0.4912], ["Ga", 0.3333, 0.1667, 0.4912], ["Ga", 0.5, 0.5, 0.4912], ["Ga", 0.6667, 0.8333, 0.4912], ["Ga", 0.5, 0.0, 0.4912], ["Ga", 0.6667, 0.3333, 0.4912], ["Ga", 0.8333, 0.6667, 0.4912], ["Ga", 0.8333, 0.1667, 0.4912], ["N", 0.1667, 0.6667, 0.4774], ["N", 0.3333, 1.0, 0.4774], ["N", 0.1667, 0.1667, 0.4774], ["N", 0.3333, 0.5, 0.4774], ["N", 0.5, 0.8333, 0.4774], ["N", 0.5, 0.3333, 0.4774], ["N", 0.6667, 0.6667, 0.4774], ["N", 0.8333, 1.0, 0.4774], ["N", 0.6667, 0.1667, 0.4774], ["N", 0.8333, 0.5, 0.4774], ["N", 0.0, 0.8333, 0.4774], ["N", 1.0, 0.3333, 0.4774], ["Ga", 0.1667, 0.6667, 0.4354], ["Ga", 0.3333, 1.0, 0.4354], ["Ga", 0.1667, 0.1667, 0.4354], ["Ga", 0.3333, 0.5, 0.4354], ["Ga", 0.5, 0.8333, 0.4354], ["Ga", 0.5, 0.3333, 0.4354], ["Ga", 0.6667, 0.6667, 0.4354], ["Ga", 0.8333, 1.0, 0.4354], ["Ga", 0.6667, 0.1667, 0.4354], ["Ga", 0.8333, 0.5, 0.4354], ["Ga", 0.0, 0.8333, 0.4354], ["Ga", 1.0, 0.3333, 0.4354], ["N", 0.0, 0.5, 0.4216], ["N", 0.1667, 0.8333, 0.4216], ["N", 0.0, 0.0, 0.4216], ["N", 0.1667, 0.3333, 0.4216], ["N", 0.3333, 0.6667, 0.4216], ["N", 0.3333, 0.1667, 0.4216], ["N", 0.5, 0.5, 0.4216], ["N", 0.6667, 0.8333, 0.4216], ["N", 0.5, 0.0, 0.4216], ["N", 0.6667, 0.3333, 0.4216], ["N", 0.8333, 0.6667, 0.4216], ["N", 0.8333, 0.1667, 0.4216], ["Ga", 0.0, 0.5, 0.3796], ["Ga", 0.1667, 0.8333, 0.3796], ["Ga", 0.0, 0.0, 0.3796], ["Ga", 0.1667, 0.3333, 0.3796], ["Ga", 0.3333, 0.6667, 0.3796], ["Ga", 0.3333, 0.1667, 0.3796], ["Ga", 0.5, 0.5, 0.3796], ["Ga", 0.6667, 0.8333, 0.3796], ["Ga", 0.5, 0.0, 0.3796], ["Ga", 0.6667, 0.3333, 0.3796], ["Ga", 0.8333, 0.6667, 0.3796], ["Ga", 0.8333, 0.1667, 0.3796], ["N", 0.1667, 0.6667, 0.3658], ["N", 0.3333, 1.0, 0.3658], ["N", 0.1667, 0.1667, 0.3658], ["N", 0.3333, 0.5, 0.3658], ["N", 0.5, 0.8333, 0.3658], ["N", 0.5, 0.3333, 0.3658], ["N", 0.6667, 0.6667, 0.3658], ["N", 0.8333, 1.0, 0.3658], ["N", 0.6667, 0.1667, 0.3658], ["N", 0.8333, 0.5, 0.3658], ["N", 0.0, 0.8333, 0.3658], ["N", 1.0, 0.3333, 0.3658], ["H", 0.3333, 1.0, 0.3439], ["H", 0.1667, 0.1667, 0.3439], ["H", 0.3333, 0.5, 0.3439], ["H", 0.5, 0.8333, 0.3439], ["H", 0.6667, 0.6667, 0.3439], ["H", 0.6667, 0.1667, 0.3439], ["H", 0.8333, 0.5, 0.3439], ["H", 0.0, 0.8333, 0.3439], ["H", 1.0, 0.3333, 0.3439], ["Ga", 0.0008, 0.4921, 0.997], ["Ga", 0.1709, 0.8346, 0.0007], ["Ga", 0.0005, 0.9951, 0.0003], ["Ga", 0.1699, 0.3316, 0.0008], ["Ga", 0.3332, 0.6623, 0.0007], ["Ga", 0.3328, 0.1655, 0.9995], ["Ga", 0.498, 0.4986, 0.001], ["Ga", 0.6631, 0.834, 0.0003], ["Ga", 0.4944, 0.9915, 0.9968], ["Ga", 0.6678, 0.3357, 0.9998], ["Ga", 0.8371, 0.6636, 0.0018], ["Ga", 0.8326, 0.1626, 0.0051], ["N", 0.1628, 0.663, 0.0121], ["N", 0.334, 0.9988, 0.0143], ["N", 0.1649, 0.1617, 0.0137], ["N", 0.333, 0.4979, 0.0165], ["N", 0.4962, 0.8317, 0.0144], ["N", 0.5003, 0.3315, 0.0137], ["N", 0.6712, 0.6689, 0.0128], ["N", 0.8356, 0.9979, 0.0144], ["N", 0.6634, 0.1629, 0.0115], ["N", 0.8382, 0.4978, 0.0139], ["N", 0.0026, 0.8294, 0.0146], ["N", 0.0, 0.3294, 0.014], ["Ga", 0.1659, 0.666, 0.0549], ["Ga", 0.3335, 1.0, 0.0556], ["Ga", 0.1669, 0.1663, 0.0555], ["Ga", 0.3334, 0.5001, 0.0567], ["Ga", 0.4986, 0.8333, 0.0556], ["Ga", 0.4993, 0.3329, 0.0555], ["Ga", 0.667, 0.667, 0.0554], ["Ga", 0.834, 0.9989, 0.0564], ["Ga", 0.6641, 0.1655, 0.0553], ["Ga", 0.8348, 0.4997, 0.0556], ["Ga", 0.0009, 0.8329, 0.0561], ["Ga", 0.0016, 0.3345, 0.056], ["N", 0.0, 0.5, 0.0695], ["N", 0.1667, 0.8333, 0.0695], ["N", 0.0, 0.0, 0.0695], ["N", 0.1667, 0.3333, 0.0695], ["N", 0.3333, 0.6667, 0.0695], ["N", 0.3333, 0.1667, 0.0695], ["N", 0.5, 0.5, 0.0695], ["N", 0.6667, 0.8333, 0.0695], ["N", 0.5, 0.0, 0.0695], ["N", 0.6667, 0.3333, 0.0695], ["N", 0.8333, 0.6667, 0.0695], ["N", 0.8333, 0.1667, 0.0695], ["Ga", 0.0, 0.5, 0.1116], ["Ga", 0.1667, 0.8333, 0.1116], ["Ga", 0.0, 0.0, 0.1116], ["Ga", 0.1667, 0.3333, 0.1116], ["Ga", 0.3333, 0.6667, 0.1116], ["Ga", 0.3333, 0.1667, 0.1116], ["Ga", 0.5, 0.5, 0.1116], ["Ga", 0.6667, 0.8333, 0.1116], ["Ga", 0.5, 0.0, 0.1116], ["Ga", 0.6667, 0.3333, 0.1116], ["Ga", 0.8333, 0.6667, 0.1116], ["Ga", 0.8333, 0.1667, 0.1116], ["N", 0.1667, 0.6667, 0.1253], ["N", 0.3333, 1.0, 0.1253], ["N", 0.1667, 0.1667, 0.1253], ["N", 0.3333, 0.5, 0.1253], ["N", 0.5, 0.8333, 0.1253], ["N", 0.5, 0.3333, 0.1253], ["N", 0.6667, 0.6667, 0.1253], ["N", 0.8333, 1.0, 0.1253], ["N", 0.6667, 0.1667, 0.1253], ["N", 0.8333, 0.5, 0.1253], ["N", 0.0, 0.8333, 0.1253], ["N", 1.0, 0.3333, 0.1253], ["Ga", 0.1667, 0.6667, 0.1674], ["Ga", 0.3333, 1.0, 0.1674], ["Ga", 0.1667, 0.1667, 0.1674], ["Ga", 0.3333, 0.5, 0.1674], ["Ga", 0.5, 0.8333, 0.1674], ["Ga", 0.5, 0.3333, 0.1674], ["Ga", 0.6667, 0.6667, 0.1674], ["Ga", 0.8333, 1.0, 0.1674], ["Ga", 0.6667, 0.1667, 0.1674], ["Ga", 0.8333, 0.5, 0.1674], ["Ga", 0.0, 0.8333, 0.1674], ["Ga", 1.0, 0.3333, 0.1674], ["N", 0.0, 0.5, 0.1811], ["N", 0.1667, 0.8333, 0.1811], ["N", 0.0, 0.0, 0.1811], ["N", 0.1667, 0.3333, 0.1811], ["N", 0.3333, 0.6667, 0.1811], ["N", 0.3333, 0.1667, 0.1811], ["N", 0.5, 0.5, 0.1811], ["N", 0.6667, 0.8333, 0.1811], ["N", 0.5, 0.0, 0.1811], ["N", 0.6667, 0.3333, 0.1811], ["N", 0.8333, 0.6667, 0.1811], ["N", 0.8333, 0.1667, 0.1811], ["Ga", 0.0, 0.5, 0.2232], ["Ga", 0.1667, 0.8333, 0.2232], ["Ga", 0.0, 0.0, 0.2232], ["Ga", 0.1667, 0.3333, 0.2232], ["Ga", 0.3333, 0.6667, 0.2232], ["Ga", 0.3333, 0.1667, 0.2232], ["Ga", 0.5, 0.5, 0.2232], ["Ga", 0.6667, 0.8333, 0.2232], ["Ga", 0.5, 0.0, 0.2232], ["Ga", 0.6667, 0.3333, 0.2232], ["Ga", 0.8333, 0.6667, 0.2232], ["Ga", 0.8333, 0.1667, 0.2232], ["N", 0.1667, 0.6667, 0.2369], ["N", 0.3333, 1.0, 0.2369], ["N", 0.1667, 0.1667, 0.2369], ["N", 0.3333, 0.5, 0.2369], ["N", 0.5, 0.8333, 0.2369], ["N", 0.5, 0.3333, 0.2369], ["N", 0.6667, 0.6667, 0.2369], ["N", 0.8333, 1.0, 0.2369], ["N", 0.6667, 0.1667, 0.2369], ["N", 0.8333, 0.5, 0.2369], ["N", 0.0, 0.8333, 0.2369], ["N", 1.0, 0.3333, 0.2369], ["H", 0.3333, 1.0, 0.2588], ["H", 0.1667, 0.1667, 0.2588], ["H", 0.3333, 0.5, 0.2588], ["H", 0.5, 0.8333, 0.2588], ["H", 0.6667, 0.6667, 0.2588], ["H", 0.6667, 0.1667, 0.2588], ["H", 0.8333, 0.5, 0.2588], ["H", 0.0, 0.8333, 0.2588], ["H", 1.0, 0.3333, 0.2588], ["Si", 0.3874, 0.6423, 0.6994], ["O", 0.841, 0.0482, 0.9282], ["Si", 0.9795, 0.4374, 0.9247], ["O", 0.84, 0.0604, 0.8726], ["Si", 0.1891, 0.6916, 0.6587], ["O", 0.97, 0.2842, 0.8296], ["O", 0.6449, 0.2652, 0.7517], ["B", 0.4413, 0.511, 0.8233], ["O", 0.4412, 0.9838, 0.9592], ["O", 0.4732, 0.4215, 0.827], ["O", 0.2246, 0.0464, 0.6722], ["O", 0.5076, 0.1274, 0.8088], ["Si", 0.6837, 0.6554, 0.9044], ["Si", 0.3285, 0.0174, 0.9452], ["Si", 0.7944, 0.397, 0.7597], ["Si", 0.2564, 0.5394, 0.8941], ["Si", 0.7361, 0.0553, 0.7118], ["O", 0.1268, 0.2024, 0.8417], ["Si", 0.8943, 0.3709, 0.819], ["O", 0.9126, 0.2875, 0.9084], ["O", 0.8358, 0.1573, 0.6416], ["O", 0.1836, 0.7974, 0.8227], ["O", 0.6544, 0.906, 0.966], ["O", 0.5318, 0.6603, 0.687], ["O", 0.7317, 0.775, 0.929], ["O", 0.334, 0.4983, 0.918], ["O", 0.1581, 0.7854, 0.6807], ["O", 0.3413, 0.0405, 0.9107], ["O", 0.6026, 0.8424, 0.8545], ["O", 0.9873, 0.4384, 0.9593], ["O", 0.9706, 0.9374, 0.9628], ["O", 0.8772, 0.5001, 0.9175], ["Si", 0.5379, 0.8503, 0.7466], ["O", 0.1257, 0.2786, 0.7947], ["Si", 0.5207, 0.7673, 0.8831], ["O", 0.6433, 0.5366, 0.6713], ["O", 0.1669, 0.2513, 0.6852], ["O", 0.9762, 0.0252, 0.7749], ["Si", 0.5876, 0.3709, 0.6715], ["O", 0.2868, 0.6406, 0.6739], ["B", 0.932, 0.8498, 0.6542], ["O", 0.5795, 0.8748, 0.9101], ["O", 0.837, 0.7546, 0.7869], ["Si", 0.1278, 0.8803, 0.8414], ["O", 0.7752, 0.5291, 0.7689], ["O", 0.481, 0.5133, 0.9632], ["O", 0.3067, 0.4905, 0.7152], ["O", 0.4025, 0.6041, 0.8201], ["O", 0.0796, 0.1848, 0.8982], ["O", 0.6622, 0.9122, 0.6388], ["Si", 0.9188, 0.1475, 0.9012], ["Si", 0.1251, 0.9062, 0.6914], ["O", 0.0105, 0.6865, 0.7797], ["Si", 0.4448, 0.9865, 0.7896], ["O", 0.5201, 0.1685, 0.8662], ["O", 0.4942, 0.7281, 0.7708], ["O", 0.2639, 0.2463, 0.6336], ["B", 0.7615, 0.028, 0.6536], ["Si", 0.195, 0.2636, 0.873], ["O", 0.3263, 0.2426, 0.881], ["O", 0.0568, 0.5637, 0.6427], ["O", 0.4244, 0.771, 0.721], ["O", 0.2424, 0.1504, 0.7637], ["Si", 0.2643, 0.2078, 0.6677], ["B", 0.0743, 0.2568, 0.8221], ["O", 0.4082, 0.1269, 0.7263], ["O", 0.4223, 0.3031, 0.6777], ["O", 0.2576, 0.0109, 0.856], ["Si", 0.0006, 0.8273, 0.9473], ["O", 0.6191, 0.3131, 0.6423], ["Si", 0.3879, 0.706, 0.7969], ["O", 0.005, 0.8242, 0.9134], ["Si", 0.2758, 0.0417, 0.7473], ["B", 0.8738, 0.6582, 0.7785], ["O", 0.1098, 0.2557, 0.7397], ["Si", 0.3342, 0.4976, 0.9523], ["Si", 0.9152, 0.9115, 0.8007], ["O", 0.0347, 0.7733, 0.8661], ["O", 0.6781, 0.0819, 0.8353], ["Si", 0.1049, 0.6614, 0.8028], ["O", 0.2004, 0.3516, 0.9629], ["O", 0.2239, 0.6357, 0.7879], ["O", 0.9735, 0.9737, 0.6401], ["O", 0.3213, 0.1427, 0.9608], ["O", 0.8507, 0.2026, 0.7255], ["O", 0.1518, 0.9359, 0.7256], ["O", 0.0448, 0.3912, 0.7029], ["Si", 0.7703, 0.5044, 0.9401], ["O", 0.2257, 0.4235, 0.8697], ["O", 0.6435, 0.3239, 0.6987], ["Si", 0.7396, 0.9857, 0.8453], ["O", 0.2865, 0.7958, 0.6317], ["O", 0.6937, 0.3793, 0.962], ["O", 0.534, 0.98, 0.7624], ["O", 0.901, 0.437, 0.7326], ["O", 0.6945, 0.925, 0.7337], ["O", 0.9659, 0.8572, 0.6832], ["Si", 0.1601, 0.3469, 0.7108], ["Si", 0.3644, 0.1184, 0.8792], ["O", 0.879, 0.6624, 0.9596], ["O", 0.3236, 0.6331, 0.9627], ["O", 0.303, 0.9599, 0.7733], ["O", 0.1231, 0.5388, 0.9081], ["O", 0.8682, 0.7221, 0.6414], ["O", 0.4314, 0.8588, 0.8095], ["O", 0.0383, 0.9268, 0.8217], ["O", 0.6003, 0.0752, 0.7076], ["O", 0.4948, 0.575, 0.6397], ["O", 0.813, 0.9465, 0.8197], ["B", 0.9295, 0.3432, 0.7199], ["O", 0.5534, 0.64, 0.887], ["Si", 0.113, 0.1769, 0.7684], ["Si", 0.6994, 0.902, 0.9337], ["Si", 0.6086, 0.1798, 0.8372], ["O", 0.7493, 0.3331, 0.8355], ["O", 0.0058, 0.534, 0.8239], ["O", 0.8106, 0.7034, 0.8818], ["Si", 0.5735, 0.1955, 0.7213], ["B", 0.9488, 0.7649, 0.8872], ["O", 0.6578, 0.5177, 0.9209], ["B", 0.5581, 0.5912, 0.6658], ["O", 0.86, 0.3472, 0.7851], ["O", 0.1642, 0.8655, 0.9575], ["O", 0.3535, 0.6946, 0.8808], ["O", 0.7785, 0.0138, 0.6823]]}, "definitions": "The barrier for holes is the channel's valence edge less the insulator's, and that for electrons is the insulator's conduction edge less the channel's. By our own rule, the glass's valence edge passes over one filled level for every 20 anions, which in oxides usually puts it 0.2 to 0.7 eV under the highest, and with nitrogen can put it further. Its conduction edge passes over up to as many empty levels that are spread over fewer than ten atoms.", "run_times": ["r²SCAN and HSE06 on the channel's crystal (4 atoms): 11 s on 16 vCPUs (Intel Xeon).", "melt, quench and vibrations of the glass with PET-MAD, 6 runs (116 atoms): 1,017 to 2,958 s each on 4 vCPUs (AMD EPYC, Intel Xeon).", "r²SCAN relaxation of the glass in the DFT code, 6 runs (116 atoms): 87 to 425 s each on 16 vCPUs (AMD EPYC, Intel Xeon).", "levels of the glass in the DFT code, once with HSE06 and twice with dielectric-dependent PBE0, 6 runs (116 atoms): 215 to 599 s each on 16 vCPUs (AMD EPYC, Intel Xeon).", "melt and quench of the insulator on the channel with PET-MAD, 10 runs (293 atoms): 1,166 to 1,856 s each on 16 vCPUs (AMD EPYC).", "r²SCAN relaxation of the stack in the DFT code, 10 runs (383 atoms): 202 to 1,067 s each on 16 vCPUs (AMD EPYC, Intel Xeon)."]}